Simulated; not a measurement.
{"formula": "Y3RuN", "space_group": "Cmcm", "property": "Bader charges", "method": {"name": "r²SCAN, with Bader's analysis of the density", "program": "our DFT code", "known_error": "In our tests on over 100 crystals, our DFT code's and VASP's mean charges of an element differed by 0.01 e in the median, and by about 0.3 e at most, in perchlorates, where our DFT code's match a calculation with all the electrons."}, "notes": ["Sites are numbered by element in the order of the structure's list, and are given only where an element's atoms differ by 0.05 e or more.", "A Bader charge is not an oxidation state: in a salt it's usually smaller, and in an alloy it also counts how the atoms share the space.", "Our own script averages the atoms' charges, and gives any maximum of the density on a bond between two like atoms of a non-metal or metalloid to those atoms.", "Electrons between the atoms, as in an electride, count as an atom's unless the density has a maximum there."], "caution": "The crystal's structure or ground state is in some doubt; see the notes after the results.", "values": {"mean_charges_e": {"Y": 1.46, "Ru": -2.39, "N": -2.0}, "charges_of_unlike_sites_e": {"Y1": 1.34, "Y2": 1.52}, "mean_basin_volumes_Å3": {"Y": 16.9, "Ru": 33.8, "N": 16.2}}, "structure": {"cell": {"a": 3.548, "b": 12.484, "c": 9.083}, "sites": [["Y", "4c", 0, 0.0612, 0.25], ["Y", "8f", 0, 0.3683, 0.0545], ["Ru", "4c", 0, 0.7361, 0.25], ["N", "4a", 0, 0, 0]], "relaxed_in": "r²SCAN", "starting_structure": "a calculated one from the Alexandria database"}, "ground_state": {"method": "r²SCAN", "program": "our DFT code", "energy_above_hull_meV_per_atom": 112, "magnetic_order": "ferromagnetic", "kind_of_order_is_decided_in_this_method": false}, "notes_on_the_results": {"notes": ["The remaining notes are on the crystal's structure and ground state.", "The magnetic order is undecided, since a rougher run with opposed spins, which are slight within the atomic spheres, ended near or below parallel spins and wasn't followed up. DFT often gives a metal weak moments that the real one lacks, so this one's may not be real."]}, "run_times": {"this_property": ["Our DFT code, r²SCAN single point with Bader charges (10 atoms, 432 k-points, spin-polarised): 47 s on 16 vCPUs (Intel Xeon)."]}}